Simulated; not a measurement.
{"formula": "C14H38N4NiO10", "space_group": "P-1", "property": "effective masses", "method": {"name": "r²SCAN+rVV10 without spin–orbit coupling or phonons, as the bare bands' conductivity masses, averaged over each edge's carriers at 300 K", "program": "The DFT code and BoltzTraP2 26.3.1"}, "notes": ["A carrier's mass is the harmonic mean over directions.", "The distance to the next band is the least at one k-point, among the states within 0.1 eV of the edge.", "A density-of-states mass is that of one band with both spins which would hold as many carriers.", "The moments are held in their order, which a real crystal may have lost at 300 K. Another order, even of nearly the same energy, can halve or double a heavy mass.", "Values are capped at 50 mₑ. A heavier mass is only rough, and the interpolation's noise can make it far too light.", "Coordinates of k are in the reciprocal axes of the conventional cell.", "The remaining notes are on the crystal's structure and ground state.", "Without a U, the gap in r²SCAN+rVV10 of a compound with moments on an open d shell can be several times too narrow.", "r²SCAN+rVV10 can choose the wrong magnetic order, or give one to a crystal that really has none."], "caution": "Some of these results are doubtful; see the notes after them.", "values": {"electron_mass_mₑ": "over 50", "electron_masses_by_direction_mₑ": {"at 8° from a": 41, "at 18° from the normal to the ab plane": "over 50", "normal to the ac plane": "over 50"}, "electron_density_of_states_mass_mₑ": 17, "effective_density_of_conduction_states_at_300_K_per_cm3": 1.7e+21, "conduction_bottom_at": "zone-boundary point k = (0, 0.5, 0.5)", "distance_to_the_next_conduction_band_of_its_spin_eV": 1.12, "distance_to_the_conduction_bottom_of_the_other_spin_eV": 0.0, "hole_mass_mₑ": 16, "hole_masses_by_direction_mₑ": {"at 2° from c": 6.0, "at 10° from the normal to the ac plane": "over 50", "at 7° from the normal to the bc plane": "over 50"}, "hole_density_of_states_mass_mₑ": 7.3, "effective_density_of_valence_states_at_300_K_per_cm3": 5e+20, "valence_top_at": "zone-boundary point k = (0.5, 0, 0.5)", "distance_to_the_next_valence_band_of_its_spin_eV": 1.4, "distance_to_the_valence_top_of_the_other_spin_eV": 1.14}, "structure": {"cell": {"a": 6.904, "b": 8.768, "c": 9.155, "alpha": 73.03, "beta": 79.16, "gamma": 83.8}, "sites": [["N", "2i", 0.0163, 0.0218, 0.2163], ["N", "2i", 0.0965, 0.7625, 0.0512], ["H", "2i", 0.0399, 0.0948, 0.544], ["H", "2i", 0.0665, 0.7866, 0.6792], ["H", "2i", 0.0317, 0.6395, 0.4442], ["H", "2i", 0.1011, 0.3239, 0.048], ["H", "2i", 0.0927, 0.5403, 0.2228], ["H", "2i", 0.1356, 0.3458, 0.7835], ["H", "2i", 0.1436, 0.5917, 0.9212], ["H", "2i", 0.161, 0.0332, 0.2209], ["H", "2i", 0.2076, 0.1272, 0.6529], ["H", "2i", 0.224, 0.7467, 0.3162], ["H", "2i", 0.2469, 0.7642, 0.0406], ["H", "2i", 0.2545, 0.8532, 0.7474], ["H", "2i", 0.3608, 0.1427, 0.9522], ["H", "2i", 0.4409, 0.9129, 0.3928], ["H", "2i", 0.4294, 0.0974, 0.3531], ["H", "2i", 0.4561, 0.3192, 0.0807], ["H", "2i", 0.4003, 0.0217, 0.851], ["H", "2i", 0.4591, 0.3763, 0.6577], ["H", "2i", 0.4848, 0.4001, 0.9028], ["Ni", "1a", 0, 0, 0], ["C", "2i", 0.0236, 0.6618, 0.2071], ["C", "2i", 0.0515, 0.1161, 0.6544], ["C", "2i", 0.0551, 0.7021, 0.9269], ["C", "2i", 0.0656, 0.7296, 0.3328], ["C", "2i", 0.0981, 0.8289, 0.7736], ["C", "2i", 0.4814, 0.376, 0.3596], ["C", "2i", 0.4907, 0.4918, 0.5756], ["O", "2i", 0.3013, 0.0581, 0.9274], ["O", "2i", 0.4165, 0.0087, 0.3098], ["O", "2i", 0.467, 0.2953, 0.9809], ["O", "2i", 0.4704, 0.2355, 0.4462], ["O", "2i", 0.4674, 0.4163, 0.2172]], "relaxed_in": "r²SCAN+rVV10", "starting_structure": "a measured one from the Crystallography Open Database"}, "ground_state": {"method": "r²SCAN+rVV10", "program": "dft", "energy_above_hull_meV_per_atom": 85, "magnetic_order": "ferromagnetic", "kind_of_order_is_decided_in_this_method": false}, "notes_on_the_results": {"notes": ["Electrons, whose edge lies at the zone-boundary point k = (0, 0.5, 0.5): 41.2 mₑ at 8° from a, 110 at 18° from the normal to the ab plane and 5300 normal to the ac plane, with a harmonic mean of 89. Their density-of-states mass, that of one band with both spins which would hold as many carriers as all their valleys do, is 16.9 mₑ. At the edge's own wavevector, the next band of its spin lies 1.18 eV higher. Among the states within 0.1 eV of the edge, that vertical distance falls to about 1.12 eV. The other spin's edge lies at about the same level.", "Holes, whose edge lies at the zone-boundary point k = (0.5, 0, 0.5): 6.04 mₑ at 2° from c, 81 at 10° from the normal to the ac plane and 120 at 7° from the normal to the bc plane, with a harmonic mean of 16.1. Their density-of-states mass, that of one band with both spins which would hold as many carriers as all their valleys do, is 7.33 mₑ. At the edge's own wavevector, the next band of its spin lies 1.48 eV lower. Among the states within 0.1 eV of the edge, that vertical distance falls to about 1.40 eV. The other spin's edge lies about 1.14 eV lower.", "The gap of these bands, 1.25 eV, is well under HSE06's, 2.81, but HSE06 can overstate the gaps of such compounds, so either may be the nearer.", "The remaining notes are on the crystal's structure and ground state.", "The magnetic order is undecided, since the lowest states are too close to rank with confidence."], "on_the_method": {"known_error": "We have no test on magnets or on crystals of molecules or on bands as narrow as its electrons' and holes', whose masses depend strongly on the functional, and whose real carriers often hop as small polarons."}}, "run_times": {"this_property": ["r²SCAN+rVV10 single point with band energies, 4 runs (67 atoms, 96 k-points, spin-polarised): from 61 s (bands at 58 k-points) to 3.6 min (bands at 295 k-points) on 16 vCPUs, summing to 10 min.", "BoltzTraP2, band interpolation and Boltzmann transport (67 atoms, 3 bands, 313 irreducible k-points): 2 s on 4 vCPUs (AMD EPYC).", "Together these used 2.7 vCPU-hours."]}}